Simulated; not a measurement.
{"formula": "ScNbNi2Sn2", "space_group": "R3m", "property": "Seebeck coefficient against doping and temperature", "of": {"carriers": "electrons"}, "method": {"name": "Boltzmann equation at a constant relaxation time, on HSE06's bands with spin–orbit coupling, as our own script fitted them to its levels and r²SCAN's", "program": "The DFT code and BoltzTraP2 26.3.1", "known_error": "In our tests on 16 doped crystals with gaps under 1 eV in r²SCAN, it missed 66 measured coefficients by 20 μV/K in the median, and nine in ten by under 70."}, "notes": ["BoltzTraP2 interpolated the bands from 364 k-points that symmetry leaves distinct, and misses further points near the edges by about 1 meV.", "In an intermetallic compound of a transition metal, HSE06 can make the gap far too wide.", "The undoped values hang on the gap, and the coefficient above all on the assumption that electrons and holes have the same relaxation time. At 300 K they hold only for a perfect crystal, since a real one's defects can outnumber so few carriers. At 300 K the coefficient can be tens of μV/K off, since the sums count no state over 18 kT from the Fermi level.", "Each mass is that of one parabolic band with as many electrons and the same conductivity or Seebeck coefficient. Those are of the electrons alone, and count the undoped crystal's own among them.", "The values without an axis are for grains of all orientations side by side.", "While one sign of carrier conducts, the coefficient depends on how the relaxation time changes with energy, and not on its length. The second set of values has scattering in proportion to the density of states, which in doped crystals missed measurements by more, nearly always falling short, and sometimes had the wrong sign.", "The highest power factor is sought among the dopings of 10¹⁷ to 10²¹ per cm³ that give the coefficient the carriers' own sign, and leave the Fermi level within 0.5 eV of the gap.", "Doping only moves the Fermi level in the static crystal's bands, which is crude at 10²¹ per cm³. Phonon drag and polarons are left out, and whether the crystal can be so doped or so heated isn't calculated.", "The remaining notes are on the crystal's structure and ground state.", "In an intermetallic compound, boride, carbide or silicide of a transition metal, the gap in r²SCAN can be too wide as well as too narrow."], "structure": {"cell": {"a": 4.255, "c": 20.932}, "sites": [["Sc", "3a", 0, 0, 0], ["Nb", "3a", 0, 0, 0.4976], ["Ni", "3a", 0, 0, 0.3787], ["Ni", "3a", 0, 0, 0.8703], ["Sn", "3a", 0, 0, 0.2492], ["Sn", "3a", 0, 0, 0.7491]], "relaxed_in": "r²SCAN", "starting_structure": "a calculated one from the Materials Project"}, "values": {"net_doping_per_cm3": [1e+18, 1e+19, 1e+20, 1e+21], "seebeck_coefficient_microvolt_per_K": {"300 K": [-579, -382, -190, -51], "600 K": [-472, -459, -267, -96], "900 K": [-191, -319, -308, -130]}, "seebeck_coefficient_with_scattering_by_density_of_states_microvolt_per_K": {"300 K": [-538, -342, -156, -29], "600 K": [-482, -419, -227, -60], "900 K": [-248, -328, -266, -87]}, "seebeck_coefficient_by_axis_microvolt_per_K": {"a": {"300 K": [-581, -383, -192, -52], "600 K": [-415, -459, -269, -98], "900 K": [-117, -274, -310, -134]}, "c": {"300 K": [-577, -379, -188, -49], "600 K": [-611, -459, -264, -91], "900 K": [-429, -435, -306, -122]}}, "conductivity_over_relaxation_time_1e18_per_ohm_m_s": {"300 K": [0.047, 0.47, 4.7, 42], "600 K": [0.069, 0.45, 4.5, 41], "900 K": [0.58, 0.75, 4.2, 38]}, "conductivity_over_relaxation_time_by_axis_1e18_per_ohm_m_s": {"a": {"300 K": [0.047, 0.47, 4.7, 44], "600 K": [0.074, 0.46, 4.5, 42], "900 K": [0.66, 0.82, 4.3, 39]}, "c": {"300 K": [0.046, 0.46, 4.6, 40], "600 K": [0.061, 0.44, 4.3, 38], "900 K": [0.41, 0.63, 4.0, 35]}}, "undoped_seebeck_coefficient_microvolt_per_K": {"300 K": -384, "600 K": -230, "900 K": -171}, "undoped_seebeck_coefficient_with_scattering_by_density_of_states_microvolt_per_K": {"300 K": -480, "600 K": -313, "900 K": -234}, "undoped_seebeck_coefficient_by_axis_microvolt_per_K": {"a": {"300 K": -169, "600 K": -116, "900 K": -94}, "c": {"300 K": -1113, "600 K": -615, "900 K": -425}}, "undoped_conductivity_over_relaxation_time_1e18_per_ohm_m_s": {"300 K": 5.2e-05, "600 K": 0.047, "900 K": 0.57}, "undoped_conductivity_over_relaxation_time_by_axis_1e18_per_ohm_m_s": {"a": {"300 K": 6e-05, "600 K": 0.055, "900 K": 0.65}, "c": {"300 K": 3.5e-05, "600 K": 0.033, "900 K": 0.39}}, "undoped_carriers_of_each_sign_per_cm3": {"300 K": 740000000000000.0, "600 K": 7.1e+17, "900 K": 9.1e+18}, "fermi_level_above_the_conduction_band_bottom_eV": {"300 K": [-0.11, -0.05, 0.02, 0.18], "600 K": [-0.26, -0.15, -0.03, 0.17], "900 K": [-0.28, -0.25, -0.09, 0.15]}, "conductivity_mass_in_electron_masses": {"300 K": [0.6, 0.6, 0.6, 0.66], "600 K": [0.63, 0.63, 0.63, 0.69], "900 K": [0.67, 0.67, 0.68, 0.74]}, "seebeck_mass_in_electron_masses": {"300 K": [1.9, 1.9, 1.9, 1.7], "600 K": [1.8, 1.8, 1.8, 1.7], "900 K": [1.8, 1.8, 1.7, 1.7]}, "highest_power_factor_over_relaxation_time_1e10_W_per_m_K2_s": {"300 K": 18, "600 K": 43, "900 K": 67}, "doping_at_that_power_factor_per_cm3": {"300 K": 2e+20, "600 K": 4e+20, "900 K": 7e+20}, "seebeck_coefficient_at_that_power_factor_microvolt_per_K": {"300 K": -144, "600 K": -152, "900 K": -161}, "gap_of_these_bands_eV": 0.6}, "ground_state": {"method": "r²SCAN", "program": "dft", "energy_above_hull_meV_per_atom": 0, "magnetic_order": "none"}, "notes_on_the_results": {"notes": ["The bands are r²SCAN's, corrected by a fit to HSE06's own levels at 56 k-points. Near the edges the fit misses a point that is left out of it by about 4 meV, on average.", "The bands have a gap of 0.60 eV, against a gap of 0.51 eV in r²SCAN with spin–orbit coupling. HSE06 was made self-consistent on a thin k-mesh, which can widen a narrow gap by about 0.05 eV.", "Within 0.3 eV of their bottom, the conduction bands have minima at the zone-boundary point k = (0, 0.5, 1) (3 valleys). Here k is in the reciprocal axes of the conventional cell. Valleys with a barrier of under 15 meV between them count as one.", "The undoped crystal's own electrons and holes change the coefficient by 10 μV/K or more up to 10¹⁸ per cm³ at 600 K and up to 10¹⁹ at 900 K, and the second set's often at heavier doping and lower temperature too. Those values hang on the gap, and on giving electrons and holes the same relaxation time."]}, "run_times": {"this_property": ["r²SCAN+SOC single point with band energies, 5 runs (6 atoms, 196 k-points): from 13 s (bands at 48 k-points) to 25 s (bands at 79 k-points) on 16 vCPUs (AMD EPYC), summing to 90 s.", "r²SCAN+SOC single point with band energies, 2 runs (6 atoms, 196 k-points): 20 s (bands at 8 k-points) and 23 s (bands at 10 k-points) on 4 vCPUs (AMD EPYC).", "Gaussian-process model of a hybrid's correction to the bands, 3 runs: 2 to 3 s each on 4 vCPUs (Intel Xeon), summing to 7 s.", "HSE06+SOC single point with band energies, 2 runs (6 atoms, 32 k-points, light settings): 84 s (bands at 20 k-points) and 2.2 min (bands at 28 k-points) on 16 vCPUs (AMD EPYC).", "BoltzTraP2, band interpolation and Boltzmann transport (6 atoms, 14 bands, 364 irreducible k-points): 10 s on 4 vCPUs (Intel Xeon).", "BoltzTraP2, band interpolation and search for valleys (6 atoms, 14 bands, 364 irreducible k-points): 4 s on 4 vCPUs (Intel Xeon).", "Together these used 87 vCPU-minutes."]}}